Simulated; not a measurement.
{"formula": "V3Si", "space_group": "Pm-3n", "property": "a calculation that gave no result", "of": "relaxed structure and ground state", "method": {"name": "OFR2", "program": "VASP 6.6.1", "in_general": "The crystal is relaxed with density functional theory in VASP, a plane-wave PAW code, using OFR2, a meta-GGA functional that takes the density's Laplacian in place of the orbitals' kinetic energy, with spin. DFT starts from a learned potential's guess (PET-MAD or PET-OMat) where that lies near the starting structure, and from the starting structure too where the guess goes far. A few collinear magnetic orders are tried wherever a moment survives, and the relaxation keeps the starting symmetry unless such an order lowers it. All this is at 0 K, for perfectly ordered crystals, without zero-point energy, spin–orbit coupling, a Hubbard U or long-range dispersion forces. VASP gives the energies, forces and stresses, and our own optimiser moves the atoms and the cell, with the stress corrected for the finite cutoff. In our tests 14 of 17 magnets with up to four atoms gave a result, for 4 to 38 core-hours each, and most larger ones hadn't after three hours on 16 CPUs. Its stress missed its energy's slope by enough to move the volumes of elemental H, Mn and Fe by 4 to 5%, and its forces on Zr were noisy by up to 0.08 eV/Å. Two elements that it doesn't take here converged in it to energies that seem too low by over 0.1 eV per atom, and a compound could do the same."}, "notes": ["Its times may leave out other runs that it had begun."], "structure": {"relaxed_in": null, "starting_structure": "a measured one from the Crystallography Open Database", "before_relaxation": {"space_group": "Pm-3n", "cell": {"a": 4.732}, "sites": [["V", "6c", 0.25, 0, 0.5], ["Si", "2a", 0, 0, 0]]}}, "notes_on_the_results": {"notes": ["The electrons settled in another state when the bands were calculated."]}, "run_times": {"this_calculation": ["VASP, OFR2 single point, 8 runs: from 77 s (8 atoms, 500 k-points) to 42 min (8 atoms, 500 k-points, spin-polarised) on 4 vCPUs, summing to 84 min.", "VASP, OFR2 single point, 2 runs (16 atoms, 128 k-points, spin-polarised, light settings): 2.6 to 5.0 min each on 16 vCPUs.", "The learned potential PET-OMat, finite-difference Hessian to precondition DFT's relaxation, 2 runs (8 atoms): 7 to 14 s each on 4 vCPUs.", "VASP, OFR2 relaxation, 2 runs (8 atoms, spin-polarised): 12 min (256 k-points, 3 steps) and 22 min (500 k-points, 4 steps) on 16 vCPUs (Intel Xeon).", "VASP, OFR2 single point with band energies, 2 runs (8 atoms, 500 k-points, bands at 72 k-points, spin-polarised): 7.0 to 8.4 min each on 16 vCPUs (AMD EPYC).", "Together these used 21 vCPU-hours."]}}